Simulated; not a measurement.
{"formula": "CsGdP4O12", "space_group": "P2_1/c", "property": "electric field gradients and quadrupole couplings", "method": {"name": "r²SCAN", "program": "dft", "known_error": "In our tests on 74 crystals, none a known magnet or with a U, 83 quadrupole couplings lay typically 10% from the measured ones, but small ones can be far off, and in four salts with nearly degenerate d orbitals Fe's Mössbauer splittings were mostly 1.6 to 3 times too large."}, "notes": ["The gradients are for atoms at rest. Vzz is the tensor's principal value of largest size. A coupling is the size of eQVzz/h, for the isotope's tabulated quadrupole moment Q (Stone, IAEA, INDC(NDS)-0833, 2021). A site's number counts its element's sites in the structure's order.", "Spin–orbit coupling is left out, which can move the gradients at and beside Gd. In our tests it moved some heavy elements' by next to nothing, and Bi's in Bi₂Se₃ by over half.", "The gradient at Gd is less sure than the known error says: in our tests on three metals, Gd's was 0.4 to 1.6 times the measured one.", "The gradients are those of the magnetic state, whose order, uneven filling of the orbitals or slight distortion can give a site a gradient or an asymmetry that the structure's symmetry forbids. Where it makes a site's atoms differ, the largest is given. An NQR line leaves out the hyperfine field of that order, which would split it.", "The remaining notes are on the crystal's structure and ground state.", "The gap in r²SCAN is typically 20 to 30% too narrow, by our tests.", "r²SCAN can choose the wrong magnetic order, or give one to a crystal that really has none."], "caution": "The crystal's structure or ground state is in some doubt; see the notes after the results.", "values": {"sites": {"Cs": {"Vzz_1e21_V_per_m2": -6.65, "asymmetry": 0.27, "isotope": "133Cs", "quadrupole_coupling_size_MHz": 0.552, "highest_NQR_line_MHz": 0.117}, "Gd": {"Vzz_1e21_V_per_m2": 11.9, "asymmetry": 0.76, "isotope": "155Gd", "quadrupole_coupling_size_MHz": 364, "highest_NQR_line_MHz": 199}, "P1": {"Vzz_1e21_V_per_m2": -7.32, "asymmetry": 0.55}, "P2": {"Vzz_1e21_V_per_m2": -7.48, "asymmetry": 0.58}, "P3": {"Vzz_1e21_V_per_m2": -7.93, "asymmetry": 0.42}, "P4": {"Vzz_1e21_V_per_m2": -7.65, "asymmetry": 0.35}, "O1": {"Vzz_1e21_V_per_m2": 13.2, "asymmetry": 0.5, "Vzz_axis": "at 26° to its shortest bond (to P)", "isotope": "17O", "quadrupole_coupling_size_MHz": 8.15, "highest_NQR_line_MHz": 2.34}, "O2": {"Vzz_1e21_V_per_m2": 8.29, "asymmetry": 0.19, "Vzz_axis": "towards a neighbouring P", "isotope": "17O", "quadrupole_coupling_size_MHz": 5.13, "highest_NQR_line_MHz": 1.53}, "O3": {"Vzz_1e21_V_per_m2": 8.85, "asymmetry": 0.01, "Vzz_axis": "towards a neighbouring P", "isotope": "17O", "quadrupole_coupling_size_MHz": 5.48, "highest_NQR_line_MHz": 1.64}, "O4": {"Vzz_1e21_V_per_m2": 13.5, "asymmetry": 0.34, "Vzz_axis": "at 24° to its shortest bond (to P)", "isotope": "17O", "quadrupole_coupling_size_MHz": 8.33, "highest_NQR_line_MHz": 2.44}, "O5": {"Vzz_1e21_V_per_m2": 8.46, "asymmetry": 0.39, "Vzz_axis": "towards a neighbouring P", "isotope": "17O", "quadrupole_coupling_size_MHz": 5.24, "highest_NQR_line_MHz": 1.53}, "O6": {"Vzz_1e21_V_per_m2": 13.9, "asymmetry": 0.4, "Vzz_axis": "at 24° to its shortest bond (to P)", "isotope": "17O", "quadrupole_coupling_size_MHz": 8.58, "highest_NQR_line_MHz": 2.5}, "O7": {"Vzz_1e21_V_per_m2": 13.3, "asymmetry": 0.52, "Vzz_axis": "at 25° to its shortest bond (to P)", "isotope": "17O", "quadrupole_coupling_size_MHz": 8.26, "highest_NQR_line_MHz": 2.37}, "O8": {"Vzz_1e21_V_per_m2": 8.6, "asymmetry": 0.05, "Vzz_axis": "towards a neighbouring P", "isotope": "17O", "quadrupole_coupling_size_MHz": 5.32, "highest_NQR_line_MHz": 1.6}, "O9": {"Vzz_1e21_V_per_m2": 8.51, "asymmetry": 0.14, "Vzz_axis": "towards a neighbouring P", "isotope": "17O", "quadrupole_coupling_size_MHz": 5.27, "highest_NQR_line_MHz": 1.57}, "O10": {"Vzz_1e21_V_per_m2": 8.28, "asymmetry": 0.16, "Vzz_axis": "towards a neighbouring P", "isotope": "17O", "quadrupole_coupling_size_MHz": 5.13, "highest_NQR_line_MHz": 1.53}, "O11": {"Vzz_1e21_V_per_m2": 8.63, "asymmetry": 0.05, "Vzz_axis": "towards a neighbouring P", "isotope": "17O", "quadrupole_coupling_size_MHz": 5.34, "highest_NQR_line_MHz": 1.6}, "O12": {"Vzz_1e21_V_per_m2": 8.75, "asymmetry": 0.1, "Vzz_axis": "towards a neighbouring P", "isotope": "17O", "quadrupole_coupling_size_MHz": 5.41, "highest_NQR_line_MHz": 1.62}}}, "structure": {"cell": {"a": 10.361, "b": 8.957, "c": 12.936, "beta": 123.73}, "sites": [["Cs", "4e", 0.222, 0.0635, 0.0407], ["Gd", "4e", 0.3167, 0.7266, 0.8189], ["P", "4e", 0.0311, 0.0279, 0.2862], ["P", "4e", 0.1994, 0.6071, 0.0266], ["P", "4e", 0.3273, 0.174, 0.3676], ["P", "4e", 0.3876, 0.0926, 0.7422], ["O", "4e", 0.0426, 0.5434, 0.9055], ["O", "4e", 0.0775, 0.583, 0.7263], ["O", "4e", 0.125, 0.5963, 0.2937], ["O", "4e", 0.1599, 0.1581, 0.3478], ["O", "4e", 0.1618, 0.7095, 0.0971], ["O", "4e", 0.2678, 0.0485, 0.5998], ["O", "4e", 0.2797, 0.207, 0.7582], ["O", "4e", 0.2985, 0.665, 0.9856], ["O", "4e", 0.3721, 0.0324, 0.3355], ["O", "4e", 0.4232, 0.5396, 0.3235], ["O", "4e", 0.4305, 0.2454, 0.4909], ["O", "4e", 0.4816, 0.6778, 0.7455]], "relaxed_in": "r²SCAN", "starting_structure": "a measured one from the Crystallography Open Database"}, "ground_state": {"method": "r²SCAN", "program": "dft", "energy_above_hull_meV_per_atom": 0, "magnetic_order": "ferromagnetic", "kind_of_order_is_decided_in_this_method": false}, "notes_on_the_results": {"notes": ["By Löwdin's projections, O4's p orbital along the axis of Vzz holds 1.48 electrons, and the two across it 1.80 each on average; O6's p orbital along the axis of Vzz holds 1.48 electrons, and the two across it 1.81 each on average; O7's p orbital along the axis of Vzz holds 1.48 electrons, and the two across it 1.80 each on average. These counts move charge from anions to cations, so they compare only between sites with like neighbours, and to about 0.03 electron. In our tests such counts followed large changes of a gradient, but not always those of about 10%.", "The remaining notes are on the crystal's structure and ground state.", "The magnetic order is undecided, since the lowest states are too close to rank with confidence."]}, "run_times": {"this_property": ["r²SCAN single point with electric field gradients (72 atoms, 48 k-points, spin-polarised): 3.5 min on 16 vCPUs (AMD EPYC).", "r²SCAN single point (72 atoms, 48 k-points, spin-polarised): 5.1 min on 16 vCPUs (Intel Xeon).", "Together these used 2.3 vCPU-hours."]}}